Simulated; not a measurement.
{"formula": "Cr3B7O13F", "space_group": "F-43c", "property": "magnetic ground state among collinear orders", "method": {"name": "r²SCAN+U (U = 1 eV on Cr)", "program": "dft", "known_error": "On oxides and halides with a U in our tests, it told rightly whether a magnet has a net moment or is an antiferromagnet in 158 of 184, missed measured ordered moments by 0.3 μB on average, and gave an order to 10 of 11 that really have none. Its competing phases and elements may have used any of our builds. Put on one zero, their energies agreed within 0.13 meV per atom in nine of ten, but about one magnetic run in fifty ended in another state."}, "notes": ["The moments are spins alone, and a site's is that within a sphere whose radius is about 0.4 of its atom's shortest bond.", "In our tests on oxides, the gap in r²SCAN with a U missed measured ones by 0.5 eV on average, and was about as often too wide as too narrow."], "caution": "Some of these results are doubtful; see the notes after them.", "structure": {"cell": {"a": 12.074}, "sites": [["Cr", "24c", 0, 0.25, 0.25], ["B", "24d", 0.25, 0, 0], ["B", "32e", 0.0801, 0.0801, 0.0801], ["O", "8a", 0, 0, 0], ["O", "96h", 0.0188, 0.0969, 0.1799], ["F", "8b", 0.25, 0.25, 0.25]], "relaxed_in": "r²SCAN+U (U = 1 eV on Cr)", "starting_structure": "a calculated one from the Alexandria database"}, "values": {"magnetic_order": "antiferromagnetic", "kind_of_order_is_decided_in_this_method": false, "net_moment_μB_per_formula_unit": 0.0, "site_moments_μB": {"Cr": [3.15, -3.15]}, "list_of_orders": [{"order": "spins opposed in half of the Cr–Cr pairs at 4.27 Å and 5/9 at 6.04 Å", "energy_meV_per_magnetic_atom": -2.0}, {"order": "the ground state's order (spins opposed in half of the Cr–Cr pairs at 4.27 Å and all at 6.04 Å)", "energy_meV_per_magnetic_atom": -1.5}, {"order": "spins opposed in half of the Cr–Cr pairs at 4.27 Å and 2/3 at 6.04 Å", "energy_meV_per_magnetic_atom": -1.2}, {"order": "spins opposed in 2/3 of the Cr–Cr pairs at 4.27 Å and 1/3 at 6.04 Å", "energy_meV_per_magnetic_atom": -1.1}, {"order": "parallel spins", "energy_meV_per_magnetic_atom": 0}]}, "ground_state": {"method": "r²SCAN+U", "program": "dft", "energy_above_hull_meV_per_atom": 7}, "notes_on_the_results": {"notes": ["By their coarse meshes of k-points, the list's energies can be several meV off.", "The lowest calculated mixture of competing phases rests on the fitted energy of Cr, with which that metal's compounds are usually off by 0.1 eV for each of its atoms, and seldom by over 0.3. Alloys and other metal-rich compounds of Cr are left out in r²SCAN+U, and one of them might lower the mixture.", "The magnetic order is undecided, since the lowest states are too close to rank with confidence. One of them has a net moment of 4.0 μB per formula unit, and the values are for another. Spins are opposed in half of the Cr–Cr pairs at 4.27 Å and in all at 6.04 Å. The spins form alternating (111) layers, 3.5 Å apart.", "No state is clearly lower than this one, of those found from ten collinear starts. The list's distances and energies, per Cr, are from rougher runs with fewer k-points, on the structure relaxed from parallel spins. With the two compared states relaxed and with the full k-points, this state lies 1.6 meV per Cr below parallel spins. The gap depends on the order: in r²SCAN+U and on the same k-points, another state, with a net moment of 4.0 μB per formula unit, has a gap that is 0.36 eV narrower. The list leaves out further states, from −0.8 up.", "The electrons with a U may settle in several states, and this is the lowest that a search found in this cell."]}}